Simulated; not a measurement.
{"formula": "PbTi(PO4)2", "space_group": "C2/c", "property": "Seebeck coefficient against doping and temperature", "of": {"carriers": "holes"}, "method": {"name": "Boltzmann equation at a constant relaxation time, on r²SCAN's bands with spin–orbit coupling", "program": "The DFT code and BoltzTraP2 26.3.1", "known_error": "In our only tests with gaps over 1 eV in r²SCAN, on three oxides and TiCoSb, whose gaps reach 2.2 eV, it fell short of all 14 measured coefficients, typically by a third."}, "notes": ["BoltzTraP2 interpolated the bands from 151 k-points that symmetry leaves distinct, and misses further points near the edges by about 1 meV.", "Each mass is that of one parabolic band with as many holes and the same conductivity or Seebeck coefficient.", "The values without an axis are for grains of all orientations side by side. In so low a symmetry the axes are the conductivity's principal ones, which are found anew at each doping and temperature.", "While one sign of carrier conducts, the coefficient depends on how the relaxation time changes with energy, and not on its length. The second set of values has scattering in proportion to the density of states, which in doped crystals missed measurements by more, nearly always falling short, and sometimes had the wrong sign.", "Doping only moves the Fermi level in the static crystal's bands, which is crude at 10²¹ per cm³. Phonon drag and polarons are left out, and whether the crystal can be so doped or so heated isn't calculated.", "The remaining notes are on the crystal's structure and ground state.", "In a wide-gap oxide of Ti, V, Nb, Ta, Mo or W, the gap in r²SCAN is typically 0 to 15% below the measured edge of absorption, by our tests."], "caution": "Some of these results are doubtful; see the notes after them.", "values": {"net_doping_per_cm3": [1e+18, 1e+19, 1e+20, 1e+21], "seebeck_coefficient_microvolt_per_K": {"300 K": [693, 495, 301, 128], "600 K": [763, 565, 366, 170], "900 K": [794, 596, 398, 199]}, "seebeck_coefficient_with_scattering_by_density_of_states_microvolt_per_K": {"300 K": [621, 423, 229, 84], "600 K": [731, 532, 336, 157], "900 K": [777, 578, 381, 188]}, "seebeck_coefficient_by_axis_microvolt_per_K": {"best conducting": {"300 K": [698, 500, 306, 140], "600 K": [771, 573, 375, 176], "900 K": [795, 597, 398, 197]}, "second": {"300 K": [658, 459, 264, 134], "600 K": [771, 572, 374, 173], "900 K": [798, 600, 402, 202]}, "third": {"300 K": [733, 535, 336, 86], "600 K": [731, 533, 335, 143], "900 K": [787, 589, 391, 202]}}, "conductivity_over_relaxation_time_1e18_per_ohm_m_s": {"300 K": [0.0075, 0.075, 0.73, 6.0], "600 K": [0.0053, 0.053, 0.53, 4.7], "900 K": [0.0043, 0.043, 0.42, 3.9]}, "conductivity_over_relaxation_time_by_axis_1e18_per_ohm_m_s": {"best conducting": {"300 K": [0.012, 0.12, 1.2, 10], "600 K": [0.0093, 0.093, 0.92, 8.6], "900 K": [0.0076, 0.076, 0.76, 7.1]}, "second": {"300 K": [0.0062, 0.061, 0.58, 3.8], "600 K": [0.0034, 0.034, 0.34, 3.1], "900 K": [0.0028, 0.028, 0.28, 2.6]}, "third": {"300 K": [0.004, 0.04, 0.41, 3.8], "600 K": [0.0033, 0.033, 0.32, 2.5], "900 K": [0.0024, 0.024, 0.23, 2.0]}}, "fermi_level_below_the_valence_band_top_eV": {"300 K": [-0.15, -0.09, -0.02, 0.05], "600 K": [-0.35, -0.23, -0.11, 0.02], "900 K": [-0.58, -0.4, -0.22, -0.02]}, "conductivity_mass_in_electron_masses": {"300 K": [3.8, 3.8, 3.9, 4.7], "600 K": [5.3, 5.3, 5.4, 6.0], "900 K": [6.6, 6.6, 6.7, 7.2]}, "seebeck_mass_in_electron_masses": {"300 K": [4.7, 4.7, 4.8, 4.9], "600 K": [4.0, 4.0, 4.0, 3.7], "900 K": [3.4, 3.4, 3.4, 3.2]}, "highest_power_factor_over_relaxation_time_1e10_W_per_m_K2_s": {"300 K": 10, "600 K": 14, "900 K": 15}, "doping_at_that_power_factor_per_cm3": {"300 K": 6e+20, "600 K": 8e+20, "900 K": 1e+21}, "seebeck_coefficient_at_that_power_factor_microvolt_per_K": {"300 K": 162, "600 K": 189, "900 K": 199}, "gap_of_these_bands_eV": 3.07}, "structure": {"cell": {"a": 16.72, "b": 5.18, "c": 8.249, "beta": 116.22}, "sites": [["Pb", "4e", 0, 0.662, 0.25], ["Ti", "4c", 0.25, 0.25, 0], ["P", "8f", 0.1441, 0.2374, 0.2585], ["O", "8f", 0.0505, 0.2923, 0.1137], ["O", "8f", 0.1478, 0.0247, 0.8511], ["O", "8f", 0.169, 0.4551, 0.4025], ["O", "8f", 0.2142, 0.2313, 0.1865]], "relaxed_in": "r²SCAN", "starting_structure": "a calculated one from the Materials Project"}, "ground_state": {"method": "r²SCAN", "program": "dft", "energy_above_hull_meV_per_atom": 0, "magnetic_order": "none"}, "notes_on_the_results": {"notes": ["The bands have a gap of 3.07 eV, against a gap of 3.08 eV without spin–orbit coupling.", "Within 0.3 eV of their top, the valence bands have maxima at the zone-boundary point k = (1, 0, 0) (one valley), at the zone-boundary point k = (0.5, 0.5, 0) (one valley, 0.05 eV lower) and at Γ (one valley, 0.28 eV lower). Here k is in the reciprocal axes of the conventional cell. Valleys with a barrier of under 15 meV between them count as one.", "The highest power factor is sought among the dopings of 10¹⁷ to 10²¹ per cm³ that give the coefficient the carriers' own sign, and leave the Fermi level within 0.5 eV of the gap. At 900 K it is still rising at one of those limits."]}, "run_times": {"this_property": ["r²SCAN+SOC single point with band energies, 2 runs (24 atoms, 36 k-points): 26 s (bands at 40 k-points) and 74 s (bands at 143 k-points) on 16 vCPUs (AMD EPYC).", "BoltzTraP2, band interpolation and Boltzmann transport (24 atoms, 18 bands, 151 irreducible k-points): 5 s on 4 vCPUs (AMD EPYC).", "BoltzTraP2, band interpolation and search for valleys (24 atoms, 18 bands, 151 irreducible k-points): 2 s on 4 vCPUs (AMD EPYC).", "Together these used 27 vCPU-minutes."]}}